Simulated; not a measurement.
{"formula": "K4ScNp3O12", "space_group": "Im-3m", "property": "relaxed structure and formation energy", "method": {"name": "r²SCAN", "program": "dft", "known_error": "On compounds of Pa to Cm in our tests, with or without rVV10, it missed over 50 measured formation enthalpies by 0.07 to 0.08 eV per atom and 147 volumes by 2.2% on average."}, "notes": ["A learned potential took the relaxation's first steps, and DFT finished it. No distortion of lower symmetry was looked for, except any that an order of spins or orbitals brings, so the crystal may be unstable against one.", "The values with spin–orbit coupling rest on a further run, with no atom moved and the spins started along c. All the others leave it out. With Pa to Cm we haven't tested the coupling's effect on the formation energy against measurement, and it can differ much between functionals and between programs.", "The hull is built from a list of measured and predicted phases of these elements, in the same method. Most of those were relaxed by a learned potential and then loosely by DFT, which in a few left the potential's cell as it was.", "In our tests the cohesive energies of 22 transition metals missed by 0.4 eV per atom on average, and a compound carries its elements' errors in proportion.", "In our tests the cohesive energies of Th to Cm missed by up to 1 eV per atom.", "A label such as O1 counts that element's sites, in the structure's order.", "The formation energy is relative to bcc K, hcp Sc (ferromagnetic in r²SCAN, unlike the real metal; the moments lower that metal by about 40 meV per Sc atom), α-Np and O₂ molecules.", "Our list of phases has no other structure of this formula, so none was compared.", "A partly filled 5f shell has several states in r²SCAN, and a calculation can end in one that is up to 0.1 eV per atom above the lowest, with another gap and another ranking of the magnetic orders.", "The moments on neptunium are the spins alone, without the orbital moment, which opposes the spin and is usually as large or larger. The real moments on neptunium, and their order, may be quite different, or they may vanish.", "Neptunium has no stable isotope, so this crystal is radioactive.", "With spin–orbit coupling a gap in r²SCAN is usually too narrow, so it needn't be nearer the real one than the gap without.", "r²SCAN can choose the wrong magnetic order, or give one to a crystal that really has none."], "caution": "Some of these results are doubtful; see the notes after them.", "structure": {"cell": {"a": 8.409}, "sites": [["K", "8c", 0.25, 0.25, 0.25], ["Sc", "2a", 0, 0, 0], ["Np", "6b", 0, 0.5, 0.5], ["O", "12d", 0.25, 0, 0.5], ["O", "12e", 0.2585, 0, 0]], "relaxed_in": "r²SCAN", "before_relaxation": {"source": "a calculated one from the Alexandria database", "space_group": "Im-3m", "cell": {"a": 8.475}, "sites": [["K", "8c", 0.25, 0.25, 0.25], ["Sc", "2a", 0, 0, 0], ["Np", "6b", 0, 0.5, 0.5], ["O", "12d", 0.25, 0, 0.5], ["O", "12e", 0.2587, 0, 0]]}}, "values": {"formation_energy_eV_per_atom": -2.962, "energy_above_hull_meV_per_atom": 22, "cohesive_energy_eV_per_atom": 5.69, "band_gap_eV": 0.39, "density_g_per_cm3": 6.17, "volume_Å3_per_atom": 14.86, "magnetic_order": "antiferromagnetic", "kind_of_order_is_decided_in_this_method": false, "net_moment_μB_per_formula_unit": 0.0, "formation_energy_with_spin_orbit_eV_per_atom": -2.999, "band_gap_with_spin_orbit_eV": 0.0, "dimensions_of_bonding": 3, "is_polar": false, "nearest_neighbours_Å": {"Np–O": 2.03, "Sc–O": 2.17, "K–O": 2.97}, "neighbours": {"K": "12 O at 2.97 Å [KO₁₂ cuboctahedron]", "Sc": "6 O at 2.17 Å [ScO₆ octahedron]", "Np": "6 O (2 at 2.03 and 4 at 2.10 Å) [NpO₆ octahedron]", "O1": "2 Np at 2.10 Å (180° apart) and 4 K at 2.97 Å", "O2": "1 Np at 2.03 Å, 1 Sc at 2.17 Å and 4 K at 2.97 Å"}, "shortest_distances_of_other_pairs_Å": {"K–Sc": 3.64, "K–Np": 3.64}, "lowest_mixture_of_other_formulas": [{"formula": "K2NpO4", "space_group": "I4/mmm", "share_of_atoms": 0.525, "formation_energy_eV_per_atom": -2.722, "structure_is_from": "the Materials Project"}, {"formula": "K2Np2O7", "space_group": "Imma", "share_of_atoms": 0.275, "formation_energy_eV_per_atom": -2.895, "structure_is_from": "Alexandria"}, {"formula": "Sc2O3", "space_group": "Ia-3", "share_of_atoms": 0.125, "formation_energy_eV_per_atom": -3.857, "structure_is_from": "the Materials Project"}, {"formula": "NpO2", "space_group": "Fm-3m", "share_of_atoms": 0.075, "formation_energy_eV_per_atom": -3.689, "structure_is_from": "the Materials Project"}], "energy_above_that_mixture_meV_per_atom": 22}, "notes_on_the_results": {"notes": ["The lowest orders lie so close that the rougher and the final runs rank them differently, so the kind of order isn't decided.", "Through its 6 O, Sc shares corners with 6 Np. Through its 6 O, Np shares corners with 2 Sc and 4 Np (Np–O–Np 180°). That count leaves out K.", "In its magnetic order, a distortion shifts atoms by up to 0.06 Å, which is averaged out in the structure that is given. Before that averaging, 2/3 of Np has 6 O (2 at 2.03, 2 at 2.04 and 2 at 2.10 Å) and 1/3 has 6 O (2 at 2.02 and 4 at 2.17 Å).", "Whether the band gap is direct is left open, since the calculated cell, of 40 atoms, is nearly 8 copies of a smaller one, whose bands it folds together. r²SCAN puts the filled 5f levels of neptunium too high and the empty ones too low, so the real gap may be much wider than r²SCAN's, as it was by 1.5 to 2 eV in our tests of three dioxides.", "With spin–orbit coupling it has no gap, as the valence and conduction bands overlap by at least 0.06 eV."]}, "run_times": {"relaxation_and_ground_state": ["The learned potential PET-OMat, first guess at the structure, which DFT may not use (20 atoms): 9 s on 4 vCPUs (Intel Xeon).", "r²SCAN single point, 11 runs (20 atoms): from 16 s to 1.9 min (both of those: 4×4×4 k-mesh, spin-polarised, light settings) on 4 vCPUs, summing to 9.9 min.", "r²SCAN single point, 18 runs (spin-polarised): from 20 s to 3.6 min (both of those: 20 atoms, 4×4×4 k-mesh, light settings) on 16 vCPUs, summing to 19 min.", "r²SCAN relaxation, 7 runs (spin-polarised): from 40 s (20 atoms, 5×5×5 k-mesh, 4 steps) to 8.1 min (40 atoms, 5×5×5 k-mesh, 10 steps) on 16 vCPUs, summing to 20 min.", "r²SCAN single point with band energies, 4 runs (40 atoms, spin-polarised): from 28 s (3×3×3 k-mesh, bands at 11 k-points) to 2.0 min (5×5×5 k-mesh, bands at 19 k-points) on 16 vCPUs, summing to 4.8 min.", "r²SCAN+SOC single point with band energies (40 atoms, 3×3×3 k-mesh, bands at 11 k-points): 13 min on 16 vCPUs (Intel Xeon).", "Together these used 16 vCPU-hours."]}}